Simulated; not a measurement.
{"formula": "Cu2ZrAl", "space_group": "Fm-3m", "property": "phonon spectrum", "method": {"name": "harmonic phonons by finite displacements in r²SCAN", "program": "The DFT code for the forces and phonopy 4.13 for the interpolation, with our own scripts for the force constants and sums", "known_error": "In our tests on crystals that r²SCAN makes metals without moments, the entropy at 298 K was typically 2% from the measured one and at worst 13% too low (13 crystals), the highest optical frequency at Γ, without any longitudinal shift, typically 4% and at worst 14% (14), and the zone's boundary wasn't tested."}, "notes": ["The force constants are from frozen waves at 6 distinct wavevectors, on a superlattice that is at least 12 Å across.", "The electrons are smeared by 0.15 eV, which weakens any anomaly that comes from the Fermi surface.", "The sums over the modes are given whether or not the crystal survives to each temperature, and leave out anharmonicity, thermal expansion and the electrons' part.", "The k-points can move a metal's low modes far: in our tests a denser mesh raised one by half in one metal, and made a large imaginary one real in another.", "An instability that the Fermi surface causes between the calculated wavevectors could be missed, as could a weak one to a uniform strain.", "The Debye temperature is that of a Debye spectrum with the same mean frequency, and can lie far from the usual one, which rests on the sound waves.", "The dispersion's lines are in the reciprocal axes of the conventional cell, and run from Γ up to the wave that doubles the primitive cell. A point with * is interpolated, which is least sure for the lowest branches, and can make a real mode imaginary."], "structure": {"cell": {"a": 6.203}, "sites": [["Cu", "8c", 0.25, 0.25, 0.25], ["Zr", "4a", 0, 0, 0], ["Al", "4b", 0.5, 0.5, 0.5]], "relaxed_in": "r²SCAN", "starting_structure": "a calculated one from the Materials Project"}, "values": {"has_imaginary_modes": false, "highest_frequency_cm-1": 292, "optical_frequencies_at_gamma_cm-1": [136, 136, 136, 210, 210, 210, 267, 267, 267], "frequencies_at_zone_boundary_cm-1": {"X": [60, 60, 140, 142, 146, 146, 158, 191, 191, 290, 290, 292], "L": [84, 84, 91, 129, 129, 136, 201, 220, 220, 264, 264, 274]}, "dispersion_cm-1": {"(ζ, 0, 0)": {"ζ = 0": [0, 0, 0, 136, 136, 136, 210, 210, 210, 267, 267, 267], "ζ = 1/4*": [40, 40, 70, 131, 131, 139, 210, 211, 211, 263, 272, 272], "ζ = 1/2": [64, 64, 117, 127, 127, 142, 195, 208, 208, 268, 280, 280], "ζ = 3/4*": [65, 65, 136, 137, 137, 142, 170, 198, 198, 284, 287, 287], "ζ = 1": [60, 60, 140, 142, 146, 146, 158, 191, 191, 290, 290, 292]}, "(ζ, ζ, 0)": {"ζ = 0": [0, 0, 0, 136, 136, 136, 210, 210, 210, 267, 267, 267], "ζ = 1/4*": [48, 54, 88, 131, 131, 139, 204, 210, 218, 264, 268, 275], "ζ = 1/2": [67, 81, 81, 138, 142, 143, 200, 203, 217, 266, 272, 285], "ζ = 3/4*": [68, 68, 112, 127, 144, 146, 182, 200, 207, 282, 283, 292], "ζ = 1": [60, 60, 140, 142, 146, 146, 158, 191, 191, 290, 290, 292]}, "(ζ, ζ, ζ)": {"ζ = 0": [0, 0, 0, 136, 136, 136, 210, 210, 210, 267, 267, 267], "ζ = 1/8*": [34, 34, 61, 132, 136, 136, 207, 213, 213, 267, 267, 269], "ζ = 1/4*": [61, 61, 91, 133, 133, 138, 198, 217, 217, 266, 266, 272], "ζ = 3/8*": [78, 78, 90, 131, 131, 144, 196, 219, 219, 264, 264, 274], "ζ = 1/2": [84, 84, 91, 129, 129, 136, 201, 220, 220, 264, 264, 274]}}, "density_of_states": {"bin_width_cm-1": 20, "percent_of_modes": [0, 0, 2, 12, 7, 3, 14, 12, 1, 9, 14, 0, 0, 15, 10]}, "mean_frequency_cm-1": 174, "mean_frequency_by_element_cm-1": {"Cu": 132, "Zr": 173, "Al": 260}, "debye_temperature_of_the_mean_frequency_K": 334, "widest_gap_cm-1": 39, "branch_groups": [{"branches": 6, "range_cm-1": [0, 147], "kinetic_energy_percent": {"Cu": 83, "Zr": 15}}, {"branches": 3, "range_cm-1": [158, 223], "kinetic_energy_percent": {"Zr": 59, "Cu": 29, "Al": 12}}, {"branches": 3, "range_cm-1": [262, 292], "kinetic_energy_percent": {"Al": 84, "Zr": 11}}], "zero_point_energy_meV_per_atom": 32.4, "vibrational_free_energy_meV_per_atom": {"50 K": 32, "100 K": 28, "200 K": 10, "298 K": -19, "600 K": -151, "1000 K": -385}, "vibrational_entropy_J_per_K_mol_atoms": {"50 K": 3.3, "100 K": 10.8, "200 K": 23.9, "298 K": 32.9, "600 K": 49.7, "1000 K": 62.3}, "isochoric_heat_capacity_J_per_K_mol_atoms": {"50 K": 6.8, "100 K": 15.2, "200 K": 21.6, "298 K": 23.3, "600 K": 24.5, "1000 K": 24.8}, "isochoric_specific_heat_at_298_K_J_per_g_K": 0.38, "mean_on_site_force_constant_N_per_m": {"Cu": 74, "Zr": 187, "Al": 111}, "rms_displacement_along_one_axis_at_298_K_Å": {"Cu": 0.103, "Zr": 0.078, "Al": 0.078}, "rms_displacement_along_one_axis_at_0_K_Å": {"Cu": 0.049, "Zr": 0.037, "Al": 0.051}}, "ground_state": {"method": "r²SCAN", "program": "dft", "energy_above_hull_meV_per_atom": 8, "magnetic_order": "none"}, "notes_on_the_results": {"notes": ["The zone's boundary is listed only where a wave doubles the cell. The softest mode there has 76% of its kinetic energy on Cu and 24% on Zr, and moves the atoms mostly across the wavevector. Cu moves furthest."]}, "run_times": {"this_property": ["r²SCAN single point (4 atoms, 3,456 k-points): 8 s on 4 vCPUs (AMD EPYC).", "r²SCAN single point, 11 runs: from 26 s (4 atoms, 3,456 k-points) to 1.8 min (16 atoms, 864 k-points) on 16 vCPUs (AMD EPYC), summing to 12 min.", "phonopy, phonon spectrum and thermal properties from given force constants (4 atoms): 3 s on 4 vCPUs (AMD EPYC).", "phonopy, phonon density of states from given force constants (4 atoms): 5 s on 4 vCPUs (AMD EPYC).", "phonopy, phonon dispersion from given force constants (4 atoms): 2 s on 4 vCPUs (AMD EPYC).", "Together these used 3.3 vCPU-hours."]}}